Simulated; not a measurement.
{"formula": "Ta2O3(TeO3)2", "space_group": "P2_1/c", "property": "spin–orbit splittings at the band edges", "method": {"name": "r²SCAN with spin–orbit coupling", "program": "dft", "known_error": "In our tests on 11 semiconductors with no atom heavier than tellurium, r²SCAN's split-off energies were typically 5% under the measured ones (in Carrier and Wei, arXiv:cond-mat/0403409), while its gaps are usually too narrow, and its spin splittings have had only one test against measurement (Sakano et al., arXiv:1205.3005)."}, "notes": ["The bands, and so the gap, were made self-consistent with spin–orbit coupling, with no atom moved.", "The crystal has an inversion, which with time reversal keeps every level twofold, so no band's spins are split.", "Coordinates of k are in the reciprocal axes of the conventional cell.", "The remaining notes are on the crystal's structure and ground state.", "In a wide-gap oxide of Ti, V, Nb, Ta, Mo or W, the gap in r²SCAN is typically 0 to 15% below the measured edge of absorption, by our tests."], "values": {"r²SCAN_gap_without_the_coupling_eV": 3.77, "r²SCAN_gap_with_the_coupling_eV": 3.67, "valence_top_at": "zone-boundary point k = (0.5, 0.5, −0.5)", "conduction_bottom_at": "near k = (0.5, 0.42, 0)", "valence_spin_splitting_meV": 0, "valence_spin_splitting_coefficient_α_eV_Å": 0, "conduction_spin_splitting_meV": 0, "conduction_spin_splitting_coefficient_α_eV_Å": 0}, "structure": {"cell": {"a": 7.155, "b": 7.557, "c": 14.731, "beta": 102.78}, "sites": [["Ta", "4e", 0.0538, 0.2011, 0.9329], ["Ta", "4e", 0.3671, 0.0042, 0.5986], ["Te", "4e", 0.1292, 0.6367, 0.8162], ["Te", "4e", 0.461, 0.064, 0.8338], ["O", "2a", 0, 0, 0], ["O", "2d", 0.5, 0, 0.5], ["O", "4e", 0.0946, 0.5923, 0.6886], ["O", "4e", 0.1142, 0.0977, 0.3531], ["O", "4e", 0.1751, 0.6705, 0.0526], ["O", "4e", 0.2076, 0.196, 0.5439], ["O", "4e", 0.2771, 0.0487, 0.7202], ["O", "4e", 0.2845, 0.065, 0.9104], ["O", "4e", 0.3986, 0.657, 0.8327], ["O", "4e", 0.4803, 0.1914, 0.3284]], "relaxed_in": "r²SCAN", "starting_structure": "a measured one from the Crystallography Open Database"}, "ground_state": {"method": "r²SCAN", "program": "dft", "energy_above_hull_meV_per_atom": 0, "magnetic_order": "none"}, "notes_on_the_results": {"notes": ["Without the coupling, neither edge is a threefold level that lies clear of the other bands, so no split-off energy is given."]}, "run_times": {"this_property": ["r²SCAN+SOC single point with band energies (52 atoms, 18 k-points, with a search for the band edges over many further k-points): 85 s on 16 vCPUs (AMD EPYC)."]}}